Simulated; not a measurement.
{"material": "amorphous Hf₄₈Sr₂₂La₂₀Ba₁₀ oxide", "nominal_atomic_percent": {"Ba": 3.88, "Hf": 18.6, "La": 7.75, "O": 61.24, "Sr": 8.53}, "how_its_cells_were_made": "The learned potential PET-MAD-S 1.6 cooled 6 melts of about 102 atoms (starting temperature 4400 to 4500 K) at 96 to 99 K/ps, with its pressure corrected to DFT's, to 45% of their starting temperature, and then to 300 K in a few ps. VASP, in r²SCAN+rVV10 without spin, then relaxed each glass's atoms and volume at 0 K. Springs kept the hot anions from pairing. So fast a quench leaves more disorder than a real glass has, and the composition may really crystallise or unmix.", "cells": 6, "density": {"method": "The volume that VASP's r²SCAN+rVV10 gave after the learned potential's quench.", "known_error": "It was 4% from the measured density (root mean square) in 45 oxide glasses and dense films.", "g_per_cm3": 7.09}, "thermal_conductivity": {"method": "Calculated by the harmonic theory of Allen and Feldman, in r²SCAN+rVV10 without spin, by our plane-wave PAW DFT code. That relaxed each cell's atoms again at its volume, to 0.003 eV/Å, and found its force constants by perturbation theory, at 500 eV and Γ. They were interpolated to 4×4×4 wavevectors, with the long-ranged forces of the Born charges. A mode's diffusivity sums its couplings to the others by the heat flux, and we gave that sum's delta function a Gaussian's standard deviation of 0.84 to 0.89 meV, which is four spacings of the lower half of the modes. The modes have Bose–Einstein statistics, and the structure is frozen at every temperature. Anharmonicity, the long free paths of sound waves, any electrons' heat and a film's interfaces are left out.", "known_error": "It usually reads low, and it failed its check on films. For about 55 bulk oxide glasses at room temperature, it gave a median 0.8 of the measured value, and 0.65 to 1.1 for eight in ten. About a quarter of those were measured as diffusivities, which we multiplied by our own heat capacities. For 19 oxide and nitride films the median was 0.8 too, but that range was 0.5 to 1.6, and it predicted the changes between one laboratory's films no better than assuming none. In–Zn and In–Ga–Zn oxides read 0.45 to 0.75, and no oxide of Hf or Zr could be checked. Other temperatures are nearly unchecked, and the cold values can be much lower still, as Si₃N₄'s was at 100 K.", "numerical_tests": "In tests on three to fourteen oxide cells each, other k-points, a higher cutoff or HSE06 moved the value at 300 K by under 2%. Twice the atoms moved Al₂O₃'s by 2%, and SiO₂'s by −1 ± 8%. VASP's force constants, with our own sum, agreed within 3% in two cells.", "cautions": ["Some of these results are doubtful; see the notes after them."], "at_300_k_w_per_m_k": 0.667, "its_standard_error_over_the_cells": 0.008, "by_cell_at_300_k_w_per_m_k": {"1": 0.66, "2": 0.674, "3": 0.65, "4": 0.645, "5": 0.68, "6": 0.696}, "thermal_diffusivity_at_300_k_mm2_per_s": 0.31, "by_temperature_w_per_m_k": {"100 K": 0.382, "150 K": 0.496, "200 K": 0.575, "250 K": 0.63, "300 K": 0.667, "400 K": 0.713, "500 K": 0.737, "600 K": 0.751}, "notes_on_the_results": {"cautions": ["In cells 5 and 6, some interpolated modes away from Γ are imaginary, and are left out."]}}, "minimum_thermal_conductivity": {"method": "Cahill and Pohl's formula, for comparison, with the speeds of sound from Voigt's averages of VASP's r²SCAN+rVV10 elastic constants. For those a learned potential proposed how the ions follow a strain.", "known_error": "For about 75 oxides and nitrides, the value at 300 K was a median 1.0 times the measured one, and 0.7 to 1.6 for eight in ten. Such cells' Young's moduli average about a fifth under the measured ones, so the speeds are probably a tenth low.", "longitudinal_and_transverse_speeds_km_per_s": [4.21, 2.17], "at_300_k_w_per_m_k": 0.71, "at_high_temperature_w_per_m_k": 0.76}, "thermodynamics": {"method": "Our harmonic sums over the same r²SCAN+rVV10 modes of our DFT code, at constant volume.", "known_error": "They weren't checked against measurements. They leave out anharmonicity, expansion, the glass transition and the configurational entropy.", "heat_capacity_j_per_g_k": {"100 K": 0.15, "150 K": 0.21, "200 K": 0.253, "250 K": 0.283, "300 K": 0.304, "400 K": 0.33, "500 K": 0.344, "600 K": 0.353}, "vibrational_entropy_at_300_k_j_per_k_and_mole_of_atoms": 24.5, "zero_point_energy_mev_per_atom": 56.7}, "vibrations": {"method": "Our sums over the same harmonic r²SCAN+rVV10 modes and Allen–Feldman diffusivities of our DFT code, with the cells pooled. A participation ratio is 1 where all atoms share a mode's energy equally.", "known_error": "They weren't checked against measurements. In four cells of various glasses, VASP's wavenumbers agreed within about 5 cm⁻¹ (root mean square). So small a cell describes the lowest band poorly, and overstates a localised mode's participation ratio.", "columns": ["per cent of the modes", "their mean diffusivity in mm²/s", "per cent of the conductivity at 300 K", "their mean participation ratio at Γ", "per cent of the infrared intensity at Γ, by the Born charges of every cell"], "by_wavenumber_per_cm": {"0 to 50": [3.4, 0.653, 8.9, 0.2, 0.3], "50 to 100": [11.9, 0.428, 20.0, 0.26, 1.4], "100 to 150": [12.8, 0.357, 17.7, 0.3, 2.9], "150 to 200": [10.5, 0.267, 10.5, 0.34, 4.7], "200 to 250": [8.5, 0.202, 6.2, 0.34, 7.1], "250 to 300": [7.6, 0.23, 6.0, 0.3, 15.3], "300 to 350": [7.4, 0.28, 6.7, 0.3, 19.1], "350 to 400": [6.9, 0.293, 6.2, 0.3, 12.2], "400 to 450": [6.1, 0.281, 4.9, 0.27, 8.2], "450 to 500": [6.0, 0.249, 3.9, 0.24, 8.0], "500 to 550": [5.5, 0.272, 3.6, 0.23, 9.0], "550 to 600": [4.2, 0.269, 2.5, 0.22, 5.5], "600 to 650": [2.7, 0.255, 1.4, 0.19, 3.0], "650 to 700": [2.7, 0.18, 0.9, 0.18, 1.2], "700 to 750": [2.6, 0.125, 0.5, 0.12, 1.5], "750 to 800": [1.0, 0.047, 0.1, 0.07, 0.5], "800 to 850": [0.3, 0.015, 0.0, 0.04, 0.2]}}, "dielectric_response": {"method": "Perturbation theory in r²SCAN+rVV10 by our DFT code, on a shifted 2×2×2 mesh, with the ions' part from the harmonic modes at Γ. One soft mode can dominate that part in a cell, so these are medians over every cell.", "known_error": "These weren't themselves checked against measurements. In 356 oxide cells both constants were a median 2% above those of a method in VASP, whose static constant erred by about 25% against measured oxides. That one was 1.6 to 1.8 times too high for five of nine films with much La or Zr, and only 0.4 to 0.6 of the four highest measured constants, those of Nb₂O₅, SrTa₂O₆, LaLuO₃ and a bismuth borate.", "electronic_dielectric_constant": 3.88, "static_dielectric_constant": 18.6, "mean_born_charges_e": {"Ba": 2.78, "Hf": 4.57, "La": 4.07, "O": -2.43, "Sr": 2.52}}, "run_times": ["r²SCAN+rVV10 relaxation, perturbation theory with a field and Allen–Feldman sums in our DFT code, 6 runs (101 to 103 atoms): 890 to 1,182 s each on 16 vCPUs (AMD EPYC)."]}